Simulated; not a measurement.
{"formula": "BaSn2S5", "space_group": "Pccn", "property": "relaxed structure and ground state", "method": {"name": "r²SCAN", "program": "dft", "spin_orbit_shift_from": {"band gap": "r²SCAN+SOC", "formation energy": "r²SCAN+SOC"}, "in_general": "The crystal is relaxed with density functional theory in a plane-wave PAW code, using r²SCAN, a meta-GGA functional, with spin. DFT starts from a learned potential's guess (PET-MAD or PET-OMat) where that lies near the starting structure, and from the starting structure too where the guess goes far. A few collinear magnetic orders are tried wherever a moment survives, and the relaxation keeps the starting symmetry unless such an order lowers it. All this is at 0 K, for perfectly ordered crystals, without zero-point energy, spin–orbit coupling, a Hubbard U or long-range dispersion forces."}, "structure": {"cell": {"a": 6.701, "b": 10.754, "c": 11.558}, "sites": [["Ba", "4c", 0.25, 0.25, 0.1993], ["Sn", "8e", 0.2466, 0.5592, 0.4731], ["S", "4d", 0.25, 0.75, 0.3488], ["S", "8e", 0.0496, 0.5274, 0.648], ["S", "8e", 0.0708, 0.1341, 0.4357]], "relaxed_in": "r²SCAN", "starting_structure": "a measured one from the Crystallography Open Database", "before_relaxation": {"space_group": "Pccn", "cell": {"a": 6.674, "b": 10.607, "c": 11.394}, "sites": [["Ba", "4c", 0.25, 0.25, 0.198], ["Sn", "8e", 0.2465, 0.5596, 0.4728], ["S", "4d", 0.25, 0.75, 0.3455], ["S", "8e", 0.0501, 0.5292, 0.6492], ["S", "8e", 0.0702, 0.1349, 0.4349]]}}, "values": {"volume_Å3_per_atom": 26.03, "density_g_per_cm3": 4.27, "formation_energy_eV_per_atom": -1.018, "cohesive_energy_eV_per_atom": 3.93, "band_gap_eV": 2.0, "least_direct_gap_eV": 2.08, "formation_energy_with_spin_orbit_eV_per_atom": -1.015, "band_gap_with_spin_orbit_eV": 2.01, "magnetic_order": "none"}, "measured": ["Measured at an unlisted temperature: a = 6.674 Å, b = 10.607 Å and c = 11.394 Å (Luo et al., Inorganic Chemistry, 2012; COD 4331672). The relaxed volume is 3.3% larger. In the measured cell, the relaxed fractional coordinates put every atom within 0.04 Å of its measured place."], "notes_on_the_results": {"notes": ["Relaxed BaSn₂S₅: space group Pccn, 32 atoms in the primitive cell, 26.03 Å³ per atom, 4.27 g/cm³", "Neighbours: Ba has 10 S at 3.23 to 3.59 Å. Sn has 5 S at 2.44 to 2.60 Å [SnS₅ trigonal bipyramid]. S1 has 2 Sn at 2.50 Å (110° apart) and 2 Ba at 3.40 Å. S2 has 2 Sn at 2.44 and 2.60 Å (91° apart) and 2 Ba at 3.32 and 3.59 Å. S3 has 2 Sn at 2.45 and 2.55 Å (95° apart) and 2 Ba at 3.23 and 3.51 Å. The shortest Sn–Sn distance is 3.60 Å.", "Formation energy: −1.018 eV per atom, from bcc Ba (space group Im-3m), grey Sn (space group Fd-3m) and orthorhombic S₈ (space group Fddd).", "Magnetism: no moments survive from a start with parallel spins.", "Band gap (r²SCAN): 2.00 eV, indirect, from a point near k = (0, 0, 0.39) to Γ. At their nearest, the two edges' k-points lie 0.21 Å⁻¹ apart. The least direct gap is 2.08 eV, at Γ. Here k is in the reciprocal axes of the conventional cell.", "Band gap in r²SCAN, with spin–orbit coupling: 2.01 eV, against 2.00 eV without it. With it the least direct gap is 2.08 eV.", "In r²SCAN the coupling raises the formation energy by 0.003 eV per atom, to −1.015."]}, "run_times": {"this_calculation": ["The learned potential PET-MAD, first guess at the structure, which DFT may not use (32 atoms): 12 s on 4 vCPUs (AMD EPYC).", "r²SCAN single point, 2 runs (32 atoms, 12 k-points): 13 s and 64 s (spin-polarised) on 4 vCPUs.", "r²SCAN single point (32 atoms, 54 k-points): 9 s on 16 vCPUs (AMD EPYC).", "r²SCAN relaxation (32 atoms, 12 k-points, 5 steps): 10 s on 16 vCPUs (AMD EPYC).", "r²SCAN single point with band energies, 3 runs (32 atoms, 12 k-points): from 7 s (bands at 7 k-points) to 17 s (bands at 48 k-points) on 16 vCPUs (AMD EPYC), summing to 38 s.", "r²SCAN+SOC single point with band energies (32 atoms, 12 k-points, bands at 14 k-points): 28 s on 16 vCPUs (AMD EPYC).", "Together these used 29 vCPU-minutes."]}}